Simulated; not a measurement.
{"formula": "Na4Y3ScO8", "space_group": "R-3m", "property": "Bader charges", "method": {"name": "r²SCAN, with Bader's analysis of the density", "program": "our DFT code", "known_error": "In our tests on over 100 crystals, our DFT code's and VASP's mean charges of an element differed by 0.01 e in the median, and by about 0.3 e at most, in perchlorates, where our DFT code's match a calculation with all the electrons."}, "notes": ["A Bader charge is not an oxidation state: in a salt it's usually smaller, and in an alloy it also counts how the atoms share the space.", "Our own script averages the atoms' charges, and gives any maximum of the density on a bond between two like atoms of a non-metal or metalloid to those atoms.", "The remaining notes are on the crystal's structure and ground state.", "The gap in r²SCAN is typically 20 to 30% too narrow, by our tests."], "structure": {"cell": {"a": 6.687, "c": 16.42}, "sites": [["Na", "3a", 0, 0, 0], ["Na", "9e", 0.5, 0, 0], ["Y", "9d", 0.5, 0, 0.5], ["Sc", "3b", 0, 0, 0.5], ["O", "6c", 0, 0, 0.2381], ["O", "18h", 0.1602, 0.8398, 0.5698]], "relaxed_in": "r²SCAN", "starting_structure": "a calculated one from the Alexandria database"}, "values": {"mean_charges_e": {"Na": 0.86, "Y": 2.14, "Sc": 2.06, "O": -1.49}, "mean_basin_volumes_Å3": {"Na": 8.4, "Y": 12.3, "Sc": 8.8, "O": 16.6}}, "ground_state": {"method": "r²SCAN", "program": "our DFT code", "energy_above_hull_meV_per_atom": 26, "magnetic_order": "none"}, "run_times": {"this_property": ["Our DFT code, r²SCAN single point with Bader charges (16 atoms, 6×6×6 k-mesh): 21 s on 4 vCPUs (Intel Xeon)."]}}